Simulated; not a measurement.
{"material": "amorphous Sn₅₅Mg₂₉In₁₆ oxide", "family": "amorphous oxide semiconductors", "design": {"base": "Sn", "second": "Mg", "second_percent": 29, "third": "In", "third_percent": 16, "fourth": null, "fourth_percent": 0}, "nominal_atomic_percent": {"In": 6.08, "Mg": 11.03, "O": 61.98, "Sn": 20.91}, "method": "One cell of this glass, which learned potentials quenched from the melt and DFT then relaxed. One cell's values scatter about the glass's. Springs kept the hot anions from pairing. So fast a quench leaves more disorder than a real glass has, and the composition may really crystallise or unmix. VASP then calculated the cells in r²SCAN+rVV10 at one k-point, without spin. A cell counts as relaxed if no force is over 0.15 eV/Å. A learned potential proposes how the ions follow a strain or a field, and directions in which it slides are pinned. That can leave one cell's modulus a fifth too high. The moduli are Voigt's averages, an upper bound. Neighbours are counted within 1.32 times the cation's usual distance to its three nearest anions, and their means are over the cations. The mean bond length averages each kind of bond's median. The formation energy is from the elements' crystals and molecules, whose runs had their own cutoff and k-meshes, with no correction. The electrons' responses are plain r²SCAN's. The spectrum is of independent electrons on a finer mesh, with the empty bands raised by HSE06's shift. Tauc's line is fitted where α is 30,000 to 200,000 per cm, and no gap is given where it ends well below the cells' lowest transitions. The index is at 633 nm, from ε∞ in a finite field, with that spectrum's dispersion.", "check_against_measurements": {"summary": "Against measurements on dense films and bulk glasses of oxides and oxynitrides, this method's mean error, and its root-mean-square error in a change, were: density 1% low and 5% (45 cases); Young's modulus 18% low and 21% (29 cases); index 1% high and 3% (34 cases); dielectric constant κ 3% low and 37% (76 cases); Tauc gap 13% low and 23% (31 cases, and 1 with no value). Over amorphous materials of all sorts, they were 1% high and 2% for 50 bond lengths, and 1% high and 13% for 53 coordination numbers. No formation energy or thermal conductivity was compared.", "properties": {"density": {"bar": "met", "least_change_taken_as_resolved": "12%"}, "Young's modulus": {"bar": "missed, with an error in a change of 21% (23% among films), against a bar of 11% and 64% for predicting no change", "least_change_taken_as_resolved": "26%"}, "refractive index": {"bar": "missed, with an error in a change of 4.1% among films, against a bar of 3.5% and 19% for predicting no change", "least_change_taken_as_resolved": "7%"}, "dielectric constant κ": {"bar": "missed, with an error in a change of 37% (45% among films), against a bar of 15% and 90% for predicting no change", "least_change_taken_as_resolved": "57%"}, "mean bond length": {"bar": "missed, with an error in a change of 2.7% among films, against a bar of 2% and 22% for predicting no change", "least_change_taken_as_resolved": "4%"}, "mean coordination number": {"bar": "missed, with an error in a change of 13% (15% among films), against a bar of 10% and 69% for predicting no change", "least_change_taken_as_resolved": "17%"}}}, "atoms_in_the_cell": {"In": 6, "Mg": 11, "O": 62, "Sn": 21}, "density_g_per_cm3": 5.91, "youngs_modulus_gpa": 118.262, "mean_coordination": 5.474, "mean_bond_length_angstrom": 2.065, "formation_energy_ev_per_atom": -2.002, "bulk_modulus_gpa": 88.438, "shear_modulus_gpa": 46.3, "failures": [], "structure_from_the_learned_potential": {"cubic_cell_side_angstrom": 10.78, "positions_angstrom": {"In": [[7.503, 4.746, 1.451], [6.046, 8.227, 1.603], [8.907, 1.427, 5.168], [7.063, 5.927, 7.529], [9.745, 3.953, 9.131], [1.166, 3.552, 3.046]], "Mg": [[8.039, 10.425, 10.675], [5.918, 2.792, 7.029], [2.55, 1.798, 0.714], [4.998, 6.155, 10.318], [2.709, 10.608, 7.76], [0.398, 8.696, 10.608], [7.783, 0.863, 8.033], [4.374, 3.686, 1.779], [6.229, 10.223, 5.398], [9.479, 8.846, 8.109], [3.702, 4.404, 5.629]], "O": [[4.646, 3.146, 8.578], [10.195, 10.573, 4.481], [10.487, 7.194, 8.976], [5.886, 4.774, 6.262], [7.723, 9.247, 4.677], [10.71, 6.689, 0.997], [0.933, 0.441, 6.841], [5.461, 8.882, 6.626], [4.473, 4.648, 3.58], [7.146, 1.001, 6.22], [5.02, 2.74, 5.296], [10.589, 2.782, 5.145], [0.874, 4.597, 9.778], [7.168, 1.452, 0.624], [2.302, 4.005, 7.107], [9.106, 3.708, 0.631], [7.514, 6.756, 0.838], [9.383, 10.721, 7.874], [2.036, 1.851, 9.522], [4.763, 9.956, 1.393], [7.432, 9.758, 1.713], [3.342, 5.234, 10.118], [2.172, 7.834, 0.23], [1.124, 8.632, 3.624], [3.704, 1.862, 2.589], [10.63, 2.486, 7.969], [0.419, 6.112, 5.135], [10.595, 8.375, 6.549], [8.311, 6.282, 5.819], [3.981, 9.641, 8.851], [7.275, 5.474, 3.397], [9.58, 1.038, 10.39], [6.332, 3.001, 2.553], [2.366, 3.096, 4.666], [2.208, 10.618, 0.917], [3.259, 1.325, 6.52], [9.148, 7.68, 3.225], [3.526, 6.434, 5.299], [2.042, 6.087, 2.637], [10.235, 4.802, 3.211], [8.512, 1.095, 3.044], [6.74, 10.543, 9.206], [10.314, 9.871, 1.652], [9.221, 8.952, 10.225], [7.336, 2.697, 8.541], [2.701, 9.197, 6.319], [10.109, 4.967, 7.211], [2.317, 3.843, 1.319], [5.625, 7.762, 3.718], [8.156, 5.303, 9.281], [0.47, 1.768, 2.065], [5.833, 4.414, 0.242], [4.543, 6.673, 1.508], [2.047, 0.232, 4.248], [2.342, 6.715, 7.852], [8.096, 3.43, 5.15], [1.22, 9.904, 9.227], [5.336, 0.286, 3.915], [7.718, 7.814, 8.374], [5.184, 6.798, 8.206], [5.322, 8.128, 10.402], [4.572, 1.935, 0.373]], "Sn": [[5.578, 0.971, 1.99], [3.725, 1.396, 4.541], [1.377, 2.366, 6.376], [0.938, 9.63, 5.496], [8.832, 7.021, 10.157], [2.687, 3.705, 9.029], [6.3, 3.959, 4.346], [3.795, 7.63, 6.869], [9.671, 4.699, 5.238], [1.754, 5.785, 0.46], [8.885, 9.763, 3.084], [3.483, 9.3, 10.752], [0.146, 0.726, 8.885], [3.948, 6.542, 3.359], [7.49, 7.278, 4.344], [0.203, 6.823, 3.133], [9.267, 1.881, 1.365], [0.521, 6.593, 7.196], [5.933, 8.856, 8.616], [6.013, 2.669, 10.02], [1.13, 10.55, 2.569]]}}, "structure_relaxed_by_dft": {"cubic_cell_side_angstrom": 10.766, "positions_angstrom": {"In": [[7.499, 4.745, 1.456], [6.033, 8.213, 1.607], [8.9, 1.419, 5.185], [7.062, 5.919, 7.538], [9.716, 3.928, 9.125], [1.165, 3.551, 3.038]], "Mg": [[8.033, 10.41, 10.669], [5.922, 2.784, 7.009], [2.544, 1.787, 0.712], [4.998, 6.148, 10.295], [2.714, 10.597, 7.748], [0.406, 8.707, 10.603], [7.782, 0.869, 8.034], [4.366, 3.69, 1.767], [6.209, 10.222, 5.406], [9.463, 8.82, 8.091], [3.69, 4.404, 5.618]], "O": [[4.654, 3.139, 8.557], [10.188, 10.557, 4.476], [10.476, 7.179, 8.954], [5.885, 4.782, 6.256], [7.699, 9.248, 4.68], [10.671, 6.691, 0.975], [0.937, 0.433, 6.826], [5.466, 8.855, 6.617], [4.462, 4.654, 3.568], [7.123, 1.013, 6.23], [5.008, 2.749, 5.285], [10.574, 2.777, 5.131], [0.867, 4.59, 9.749], [7.172, 1.446, 0.622], [2.292, 4.012, 7.095], [9.104, 3.704, 0.63], [7.507, 6.757, 0.853], [9.372, 10.698, 7.846], [2.04, 1.842, 9.5], [4.746, 9.943, 1.402], [7.409, 9.757, 1.718], [3.346, 5.223, 10.107], [2.166, 7.816, 0.224], [1.126, 8.613, 3.603], [3.69, 1.865, 2.574], [10.617, 2.478, 7.946], [0.419, 6.089, 5.117], [10.593, 8.35, 6.537], [8.308, 6.28, 5.825], [3.99, 9.644, 8.84], [7.277, 5.476, 3.405], [9.572, 1.046, 10.364], [6.318, 3.004, 2.543], [2.36, 3.1, 4.66], [2.193, 10.59, 0.919], [3.257, 1.328, 6.51], [9.13, 7.682, 3.231], [3.501, 6.426, 5.289], [2.017, 6.072, 2.617], [10.195, 4.79, 3.191], [8.501, 1.105, 3.055], [6.732, 10.54, 9.202], [10.284, 9.878, 1.651], [9.221, 8.949, 10.208], [7.352, 2.709, 8.532], [2.707, 9.173, 6.313], [10.084, 4.938, 7.199], [2.31, 3.832, 1.304], [5.611, 7.74, 3.721], [8.149, 5.301, 9.293], [0.471, 1.762, 2.067], [5.831, 4.413, 0.239], [4.525, 6.662, 1.5], [2.058, 0.219, 4.243], [2.343, 6.696, 7.848], [8.076, 3.414, 5.14], [1.238, 9.888, 9.21], [5.331, 0.292, 3.911], [7.708, 7.802, 8.376], [5.171, 6.779, 8.207], [5.319, 8.121, 10.391], [4.569, 1.926, 0.365]], "Sn": [[5.579, 0.97, 1.985], [3.717, 1.405, 4.527], [1.372, 2.365, 6.369], [0.946, 9.609, 5.487], [8.856, 7.007, 10.179], [2.694, 3.698, 9.013], [6.289, 3.962, 4.336], [3.797, 7.608, 6.867], [9.647, 4.683, 5.227], [1.745, 5.771, 0.443], [8.863, 9.76, 3.09], [3.476, 9.286, 10.731], [0.151, 0.72, 8.861], [3.921, 6.542, 3.35], [7.476, 7.274, 4.357], [0.186, 6.809, 3.123], [9.259, 1.875, 1.365], [0.523, 6.559, 7.184], [5.934, 8.844, 8.609], [6.014, 2.666, 10.005], [1.118, 10.54, 2.574]]}}, "run_times": ["melt and quench on the learned potential PET-MAD-S 1.6 (with VASP's single points, to correct its pressure), 6 runs (100 atoms): 2,274 to 4,417 s each on 16 vCPUs (Intel Xeon).", "r²SCAN+rVV10 relaxation in VASP, 6 runs (100 atoms): 350 to 2,162 s each on 16 vCPUs (AMD EPYC, Intel Xeon).", "r²SCAN response to a field in VASP, 4 runs (100 atoms): 1,896 to 3,304 s each on 16 vCPUs (AMD EPYC).", "r²SCAN+rVV10 force constants in VASP, 4 runs (100 atoms): 856 to 1,316 s each on 16 vCPUs (AMD EPYC).", "r²SCAN+rVV10 elastic constants in VASP, 6 runs (100 atoms): 987 to 2,196 s each on 16 vCPUs (AMD EPYC, Intel Xeon).", "HSE06 levels in VASP, 4 runs (100 atoms): 281 to 287 s each on 16 vCPUs (AMD EPYC).", "r²SCAN optical spectrum in VASP, 4 runs (100 atoms): 1,324 to 2,409 s each on 16 vCPUs (AMD EPYC)."]}